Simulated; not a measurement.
{"material": "amorphous SiO₂/largely crystalline HfO₂ with an oxide layer of 75% Y and 25% Ti", "family": "dipole layers between amorphous silica and largely crystalline hafnia", "design": {"dopant": "Ti", "codopant": "Y", "share": 75}, "added_cations_1e14_per_cm2": {"Ti": 1.81, "Y": 5.44}, "method": "Learned potentials made this structure. NEP89 quenched the two films, and PET-MAD relaxed them, and then, with every mass set to 25 u, melted the middle of the stack at 5000 K, held it at 3200 K for 4.5 ps, cooled it to 1400 K in 9 ps and then to 100 K, and relaxed it. r²SCAN at 500 eV (PAW, Γ point, dipole correction) then relaxed it for up to 12 steps, towards 0.12 eV/Å. Atoms tagged 0 stayed where the potentials put them, and those tagged 2 moved as one body. The undoped stacks' and crystalline oxides' values were calculated beforehand in the DFT code, with the same PAW files. A threshold shift is the vacuum step of a blank, which is the same stack with a layer of HfO₂, less this stack's.", "check_against_measurements": "This method missed its check: for six elements, differences between mean shifts were 0.32 V off, where 0.25 was allowed and predicting no change gives 0.44. That supports a large change's direction, and not its size. The other quantities are unchecked. Measured with Ti alone, in other stacks: about +0.25 V for 1 nm of its oxide (Maeng et al., Applied Physics Letters 96, 082905, 2010). Measured with Y alone, in other stacks: −0.14 V for 0.1 nm of its oxide, and −0.22 V for 0.7 nm (Zheng et al., IEEE Transactions on Electron Devices, 2022).", "limits": "There is no silicon channel, gate metal or fixed charge, and the layer was put at the interface by hand. The potentials have no explicit long-range electrostatics. PET-MAD's energies favour large dipoles more than r²SCAN's do, so it probably exaggerates differences between layers. The slab's free faces can set its gap. The melt's height is fixed by an assumed volume for each oxide, which the added thickness mostly repeats.", "note": "This is one small glass. Its step scatters from glass to glass by 0.6 to 1.2 V, depending on the layer, so only the mean of many is a prediction. A state's shares are as the DFT code divides it among the atoms, and another division would give other shares.", "zero_of_the_shifts": "The blank only adds HfO₂ to HfO₂, which should shift nothing, yet its vacuum step lies 0.26 ± 0.05 V from that of the stack with no layer, for an unknown cause. So the zero of these shifts is unsure by about that much, and those from the blank were mostly more negative than the measured ones. This layer's mean shift is negative from the blank and positive from the stack with no layer, so the calculation doesn't show which way it moves a threshold.", "threshold_shift_of_all_cells_V": {"mean": -0.217, "standard_error": 0.07, "cells": 128, "mean_from_the_stack_with_no_layer": 0.047}, "r2SCAN": {"vacuum_step_hafnia_less_silica_eV": -0.709, "slab_gap_eV": 3.32, "highest_filled_state_shares": {"O": 0.94, "Si": 0.01, "Hf": 0.0, "Y": 0.05, "Ti": 0.0}, "lowest_empty_state_shares": {"O": 0.23, "Si": 0.0, "Hf": 0.09, "Y": 0.0, "Ti": 0.68}, "threshold_shift_V": -0.259, "largest_force_left_eV_per_angstrom": 0.102, "dopants": {"Ti": {"effective_coordination_number": 3.92, "oxygen_bond_angstrom": 1.842, "share_of_its_oxygens_on_Si": 0.25, "share_of_its_oxygens_on_Hf": 0.75}, "Y": {"effective_coordination_number": 4.78, "oxygen_bond_angstrom": 2.243, "share_of_its_oxygens_on_Si": 0.48, "share_of_its_oxygens_on_Hf": 0.56}}, "Si_O_Si_bridges": 41, "oxygens_on_one_Si": 14, "O_O_bonds": 0}, "structure_from_the_learned_potentials": {"cell_angstrom": [10.5, 10.5, 29.0], "elements": "O O O Si O O Si O O Si Si Si O O Si Si O Si O Si O Si Si Si O O Si O Si O O O Si Si O O Si O O Si O O Si O O O O O O O O O O Si O Si Si O O Si O O O O O O O O Si O O O O Hf Hf O O O O O O O O Hf Hf O O Hf O O O Hf O O O O Hf Hf O O O O Hf O Hf O O O Hf O Hf Hf O O O O O Hf Hf Hf O O O Hf Hf O O Hf O Hf O O O Hf O Hf O O O O Hf O Hf O O O O O O O Y O Y O O O O Ti O Y Y Y Ti O Y", "tags": "011011110011110001000010000011011101011110111101000011001110011110001010212112212221211212111111112222111222212212111221122122111222221121122211111111111111111111111", "positions_angstrom": [[9.99, 1.163, 5.205], [7.126, 1.238, 10.722], [1.58, 5.358, 14.232], [6.334, 0.602, 6.995], [10.307, 8.498, 9.158], [9.256, 5.82, 13.649], [8.348, 7.089, 13.903], [1.911, 2.627, 12.352], [8.33, 4.993, 7.697], [7.31, 4.896, 8.962], [0.738, 3.353, 8.626], [4.775, 8.56, 9.824], [9.52, 6.79, 10.818], [10.47, 4.738, 9.138], [10.016, 8.405, 7.586], [2.273, 7.023, 6.815], [2.165, 5.665, 5.917], [6.712, 6.701, 11.31], [5.89, 4.426, 8.281], [10.462, 2.546, 5.994], [2.137, 4.033, 7.986], [7.879, 7.685, 5.772], [4.664, 4.668, 11.581], [8.198, 4.75, 6.081], [9.816, 9.944, 7.085], [5.176, 10.099, 6.443], [4.969, 8.501, 6.665], [7.59, 0.715, 5.976], [6.77, 2.764, 11.166], [7.255, 6.26, 9.818], [8.616, 7.689, 7.209], [5.124, 3.156, 11.144], [0.027, 5.536, 10.576], [9.532, 8.448, 10.584], [2.608, 6.528, 8.34], [7.581, 3.71, 10.071], [9.007, 10.452, 5.76], [2.984, 7.225, 12.911], [3.916, 5.491, 10.394], [6.926, 10.361, 9.954], [9.902, 1.851, 12.224], [3.49, 7.952, 6.22], [3.024, 5.898, 13.776], [7.545, 7.423, 12.491], [8.052, 9.231, 10.406], [7.199, 2.882, 12.679], [8.546, 9.016, 5.008], [0.711, 9.898, 16.739], [6.987, 0.029, 8.36], [0.841, 7.789, 6.864], [8.214, 6.169, 5.238], [1.482, 3.083, 5.633], [3.204, 8.191, 10.21], [1.886, 10.209, 15.595], [6.249, 7.796, 5.927], [5.566, 3.624, 6.882], [2.809, 6.573, 9.922], [8.944, 8.55, 14.378], [0.906, 2.472, 9.962], [2.477, 4.132, 6.401], [10.492, 2.224, 7.577], [4.233, 4.549, 17.592], [5.534, 7.685, 10.907], [5.332, 10.022, 10.173], [6.052, 5.397, 11.984], [5.664, 2.043, 7.195], [4.088, 3.887, 6.254], [4.992, 8.235, 8.254], [0.573, 2.73, 11.539], [6.736, 4.058, 5.834], [1.466, 6.258, 10.72], [9.41, 3.754, 5.651], [3.578, 0.398, 21.978], [7.292, 1.903, 16.544], [2.165, 5.655, 22.463], [7.429, 6.647, 15.212], [2.7, 9.281, 20.28], [8.786, 2.156, 23.943], [8.788, 9.152, 23.944], [8.915, 7.672, 17.971], [1.05, 0.405, 22.178], [6.301, 3.906, 22.178], [0.728, 9.156, 23.99], [4.725, 9.715, 17.182], [10.082, 0.404, 23.57], [1.779, 5.93, 16.999], [1.103, 9.994, 14.174], [2.166, 9.155, 22.464], [3.775, 4.631, 12.943], [8.787, 5.656, 23.945], [8.216, 0.728, 15.214], [8.606, 3.774, 19.827], [3.177, 9.267, 15.922], [7.484, 3.698, 15.494], [7.352, 5.367, 20.206], [3.063, 3.546, 15.509], [3.204, 7.241, 19.862], [3.496, 2.48, 17.136], [8.829, 7.399, 21.986], [3.536, 9.153, 23.936], [8.83, 0.4, 21.987], [0.728, 2.156, 23.991], [1.289, 3.62, 19.699], [5.335, 1.263, 16.589], [1.106, 4.198, 15.758], [6.302, 0.407, 22.178], [3.577, 3.902, 21.98], [1.049, 3.905, 22.175], [4.83, 7.405, 23.565], [2.223, 5.534, 20.264], [7.418, 9.156, 22.471], [2.164, 2.156, 22.463], [7.593, 9.277, 20.3], [5.976, 2.155, 23.991], [4.959, 6.247, 19.797], [2.338, 2.045, 20.368], [7.521, 2.123, 20.397], [4.829, 0.404, 23.564], [10.082, 3.904, 23.569], [1.422, 9.737, 18.668], [7.45, 3.493, 18.124], [1.051, 7.404, 22.177], [6.303, 7.406, 22.18], [5.689, 4.507, 19.043], [4.83, 3.905, 23.564], [5.976, 5.654, 23.992], [10.371, 10.19, 19.589], [8.594, 0.427, 19.861], [1.356, 7.754, 18.798], [7.416, 2.156, 22.47], [3.535, 2.153, 23.934], [3.536, 5.656, 23.935], [0.729, 5.654, 23.99], [10.082, 7.404, 23.569], [2.51, 1.217, 15.654], [10.477, 6.473, 18.069], [3.579, 7.401, 21.978], [1.71, 3.264, 17.79], [3.978, 7.672, 17.897], [8.827, 3.903, 21.987], [7.417, 5.656, 22.472], [5.976, 9.157, 23.991], [4.055, 0.82, 19.968], [10.144, 2.483, 19.765], [6.548, 5.836, 17.649], [10.38, 9.205, 11.73], [8.117, 0.64, 17.889], [10.2, 5.062, 19.403], [3.056, 0.554, 18.173], [3.957, 6.236, 15.112], [9.604, 0.037, 13.434], [10.394, 4.288, 11.638], [8.542, 9.314, 16.464], [5.147, 9.853, 19.16], [3.584, 0.158, 12.89], [6.475, 8.866, 16.998], [9.673, 5.251, 16.619], [7.771, 5.283, 16.374], [4.73, 2.551, 19.101], [6.752, 7.664, 19.03], [3.413, 2.091, 13.624], [8.96, 3.71, 13.54], [3.591, 6.145, 16.836], [10.404, 2.957, 14.956], [2.293, 9.144, 12.403]]}, "structure_after_r2SCAN": {"cell_angstrom": [10.5, 10.5, 29.0], "elements": "O O O Si O O Si O O Si Si Si O O Si Si O Si O Si O Si Si Si O O Si O Si O O O Si Si O O Si O O Si O O Si O O O O O O O O O O Si O Si Si O O Si O O O O O O O O Si O O O O Hf Hf O O O O O O O O Hf Hf O O Hf O O O Hf O O O O Hf Hf O O O O Hf O Hf O O O Hf O Hf Hf O O O O O Hf Hf Hf O O O Hf Hf O O Hf O Hf O O O Hf O Hf O O O O Hf O Hf O O O O O O O Y O Y O O O O Ti O Y Y Y Ti O Y", "tags": "011011110011110001000010000011011101011110111101000011001110011110001010212112212221211212111111112222111222212212111221122122111222221121122211111111111111111111111", "positions_angstrom": [[9.99, 1.163, 5.205], [7.186, 1.211, 10.704], [1.655, 5.172, 14.238], [6.334, 0.602, 6.995], [10.309, 8.479, 9.154], [9.366, 5.734, 13.536], [8.438, 6.972, 13.862], [1.963, 2.49, 12.316], [8.33, 4.993, 7.697], [7.31, 4.896, 8.962], [0.753, 3.329, 8.623], [4.795, 8.54, 9.833], [9.533, 6.73, 10.79], [10.472, 4.691, 9.142], [10.016, 8.405, 7.586], [2.273, 7.023, 6.815], [2.165, 5.665, 5.917], [6.706, 6.661, 11.316], [5.89, 4.426, 8.281], [10.462, 2.546, 5.994], [2.137, 4.033, 7.986], [7.879, 7.685, 5.772], [4.684, 4.582, 11.523], [8.198, 4.75, 6.081], [9.816, 9.944, 7.085], [5.176, 10.099, 6.443], [4.969, 8.501, 6.665], [7.59, 0.715, 5.976], [6.838, 2.742, 11.129], [7.246, 6.255, 9.814], [8.616, 7.689, 7.209], [5.192, 3.095, 11.061], [0.053, 5.48, 10.581], [9.538, 8.391, 10.577], [2.608, 6.528, 8.34], [7.632, 3.698, 10.036], [9.007, 10.452, 5.76], [3.035, 7.053, 12.877], [3.925, 5.42, 10.35], [6.951, 10.332, 9.951], [9.946, 1.772, 12.18], [3.49, 7.952, 6.22], [3.08, 5.726, 13.741], [7.565, 7.339, 12.499], [8.06, 9.181, 10.397], [7.269, 2.892, 12.638], [8.546, 9.016, 5.008], [0.817, 9.709, 16.706], [6.987, 0.029, 8.36], [0.841, 7.789, 6.864], [8.214, 6.169, 5.238], [1.482, 3.083, 5.633], [3.23, 8.143, 10.214], [1.987, 10.024, 15.563], [6.249, 7.796, 5.927], [5.566, 3.624, 6.882], [2.83, 6.528, 9.918], [9.033, 8.423, 14.346], [0.966, 2.413, 9.927], [2.477, 4.132, 6.401], [10.492, 2.224, 7.577], [4.399, 4.308, 17.517], [5.541, 7.664, 10.924], [5.359, 9.998, 10.183], [6.038, 5.349, 11.953], [5.664, 2.043, 7.195], [4.088, 3.887, 6.254], [4.992, 8.235, 8.254], [0.627, 2.643, 11.506], [6.736, 4.058, 5.834], [1.483, 6.222, 10.712], [9.41, 3.754, 5.651], [3.744, 0.178, 21.92], [7.406, 1.709, 16.525], [2.332, 5.435, 22.404], [7.57, 6.46, 15.178], [2.841, 9.071, 20.224], [8.952, 1.936, 23.884], [8.954, 8.932, 23.885], [9.057, 7.44, 17.91], [1.216, 0.185, 22.119], [6.468, 3.686, 22.12], [0.894, 8.936, 23.931], [4.853, 9.47, 17.132], [10.248, 0.184, 23.511], [1.934, 5.689, 16.973], [1.183, 9.828, 14.153], [2.332, 8.935, 22.405], [3.796, 4.469, 12.874], [8.953, 5.436, 23.886], [8.316, 0.558, 15.178], [8.759, 3.569, 19.778], [3.274, 9.078, 15.866], [7.634, 3.511, 15.467], [7.496, 5.152, 20.152], [3.201, 3.34, 15.45], [3.345, 7.024, 19.803], [3.642, 2.252, 17.075], [8.996, 7.179, 21.927], [3.702, 8.932, 23.878], [8.996, 0.18, 21.928], [0.894, 1.936, 23.932], [1.44, 3.397, 19.648], [5.464, 1.046, 16.535], [1.232, 3.954, 15.736], [6.468, 0.187, 22.119], [3.743, 3.682, 21.921], [1.215, 3.685, 22.116], [4.996, 7.185, 23.506], [2.38, 5.314, 20.199], [7.584, 8.936, 22.412], [2.33, 1.936, 22.404], [7.75, 9.071, 20.236], [6.142, 1.935, 23.933], [5.097, 6.038, 19.709], [2.496, 1.831, 20.305], [7.681, 1.912, 20.343], [4.995, 0.184, 23.505], [10.248, 3.684, 23.51], [1.564, 9.514, 18.616], [7.587, 3.285, 18.082], [1.217, 7.184, 22.118], [6.469, 7.186, 22.121], [5.834, 4.286, 18.982], [4.996, 3.684, 23.505], [6.142, 5.434, 23.933], [10.517, 9.96, 19.535], [8.752, 0.222, 19.814], [1.5, 7.534, 18.74], [7.582, 1.936, 22.411], [3.701, 1.933, 23.875], [3.703, 5.436, 23.876], [0.896, 5.434, 23.931], [10.248, 7.184, 23.51], [2.611, 1.03, 15.611], [10.627, 6.253, 18.014], [3.745, 7.18, 21.92], [1.85, 3.035, 17.736], [4.09, 7.45, 17.81], [8.993, 3.683, 21.928], [7.583, 5.436, 22.413], [6.142, 8.937, 23.932], [4.2, 0.591, 19.91], [10.295, 2.272, 19.717], [6.691, 5.627, 17.596], [10.393, 9.128, 11.726], [8.276, 0.453, 17.837], [10.355, 4.85, 19.345], [3.2, 0.33, 18.118], [4.068, 6.033, 15.041], [9.705, -0.031, 13.453], [10.478, 4.208, 11.622], [8.688, 9.132, 16.444], [5.274, 9.609, 19.101], [3.602, -0.01, 12.825], [6.624, 8.664, 16.969], [9.832, 5.027, 16.557], [7.921, 5.097, 16.34], [4.89, 2.32, 19.049], [6.914, 7.451, 18.989], [3.483, 1.917, 13.562], [9.062, 3.611, 13.53], [3.735, 5.907, 16.771], [10.517, 2.746, 14.897], [2.316, 8.973, 12.375]]}, "run_times": ["melt and quench of 2 cells with the learned potential PET-MAD, 64 runs (165 atoms): 2,120 to 9,281 s each on 4 vCPUs (AMD EPYC, Intel Xeon).", "r²SCAN relaxation, 128 runs (165 atoms): 113 to 1,138 s each on 16 vCPUs (AMD EPYC, Intel Xeon).", "HSE06 single point, 4 runs (165 atoms): 720 to 931 s each on 16 vCPUs (Intel Xeon)."]}